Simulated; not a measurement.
{"material": "amorphous SiO₂/largely crystalline HfO₂ with an oxide layer of 75% In and 25% Ca", "family": "dipole layers between amorphous silica and largely crystalline hafnia", "design": {"dopant": "Ca", "codopant": "In", "share": 75}, "added_cations_1e14_per_cm2": {"Ca": 1.81, "In": 5.44}, "method": "Learned potentials made this structure. NEP89 quenched the two films, and PET-MAD relaxed them, and then, with every mass set to 25 u, melted the middle of the stack at 5000 K, held it at 3200 K for 4.5 ps, cooled it to 1400 K in 9 ps and then to 100 K, and relaxed it. r²SCAN at 500 eV (PAW, Γ point, dipole correction) then relaxed it for up to 12 steps, towards 0.12 eV/Å. Atoms tagged 0 stayed where the potentials put them, and those tagged 2 moved as one body. The undoped stacks' and crystalline oxides' values were calculated beforehand in the DFT code, with the same PAW files. A threshold shift is the vacuum step of a blank, which is the same stack with a layer of HfO₂, less this stack's.", "check_against_measurements": "This method missed its check: for six elements, differences between mean shifts were 0.32 V off, where 0.25 was allowed and predicting no change gives 0.44. That supports a large change's direction, and not its size. The other quantities are unchecked. No measured shift was compared for Ca. No measured shift was compared for In.", "limits": "There is no silicon channel, gate metal or fixed charge, and the layer was put at the interface by hand. The potentials have no explicit long-range electrostatics. PET-MAD's energies favour large dipoles more than r²SCAN's do, so it probably exaggerates differences between layers. The slab's free faces can set its gap. The melt's height is fixed by an assumed volume for each oxide, which the added thickness mostly repeats.", "note": "This is one small glass. Its step scatters from glass to glass by 0.6 to 1.2 V, depending on the layer, so only the mean of many is a prediction. A state's shares are as the DFT code divides it among the atoms, and another division would give other shares.", "zero_of_the_shifts": "The blank only adds HfO₂ to HfO₂, which should shift nothing, yet its vacuum step lies 0.26 ± 0.05 V from that of the stack with no layer, for an unknown cause. So the zero of these shifts is unsure by about that much, and those from the blank were mostly more negative than the measured ones.", "threshold_shift_of_all_cells_V": {"mean": -0.485, "standard_error": 0.079, "cells": 127, "mean_from_the_stack_with_no_layer": -0.219}, "r2SCAN": {"vacuum_step_hafnia_less_silica_eV": -1.063, "slab_gap_eV": 1.912, "highest_filled_state_shares": {"O": 0.95, "Si": 0.04, "Hf": 0.0, "Ca": 0.01, "In": 0.0}, "lowest_empty_state_shares": {"O": 0.51, "Si": 0.01, "Hf": 0.04, "Ca": 0.01, "In": 0.44}, "threshold_shift_V": 0.008, "largest_force_left_eV_per_angstrom": 0.108, "dopants": {"Ca": {"effective_coordination_number": 4.75, "oxygen_bond_angstrom": 2.36, "share_of_its_oxygens_on_Si": 0.91, "share_of_its_oxygens_on_Hf": 0.09}, "In": {"effective_coordination_number": 4.47, "oxygen_bond_angstrom": 2.103, "share_of_its_oxygens_on_Si": 0.32, "share_of_its_oxygens_on_Hf": 0.58}}, "Si_O_Si_bridges": 44, "oxygens_on_one_Si": 8, "O_O_bonds": 0}, "structure_from_the_learned_potentials": {"cell_angstrom": [10.5, 10.5, 29.0], "elements": "O Si O O O Si Si Si Si O O Si O O Si O O Si O O O Si O O O O O Si Si Si O O O O O Si O Si O Si O O O Si Si O O O Si Si O O Si O Si O O O O O O Si O O Si O O O O O O Si Hf O O Hf O Hf O Hf O O Hf O Hf O O O O O Hf Hf Hf O O Hf O O O Hf O Hf O Hf O O O O Hf Hf Hf Hf O Hf O O O Hf O O O O O Hf O Hf O O O O Hf O O O O Hf O O O O O Hf O O Ca Ca O O O In O O In O O In O O O O In In In", "tags": "0001011010000111101011011110001101000101110000011001111010000110010101112222112111222211111122212211222211112211122221122121221111122111212222111111111111111111111", "positions_angstrom": [[9.705, 2.914, 5.321], [5.353, 4.503, 6.732], [2.316, 9.972, 5.846], [6.013, 3.761, 10.641], [0.91, 6.389, 7.662], [8.404, 5.77, 12.159], [5.981, 0.177, 11.627], [0.956, 6.766, 6.063], [9.862, 8.2, 13.26], [6.154, 0.969, 7.928], [7.594, 1.298, 5.759], [10.492, 2.656, 8.472], [0.578, 3.699, 7.376], [8.611, 6.378, 10.647], [4.766, 2.714, 10.896], [1.788, 7.368, 9.979], [1.739, 10.159, 10.612], [9.18, 1.547, 6.098], [5.221, 10.086, 10.2], [6.654, 5.392, 6.353], [1.075, 4.339, 11.801], [1.679, 9.615, 12.181], [1.204, 1.643, 8.85], [1.015, 0.17, 13.236], [9.205, 1.264, 14.538], [5.251, 1.602, 11.964], [9.02, 4.286, 12.144], [7.882, 5.614, 7.358], [3.874, 9.891, 6.383], [2.011, 6.292, 8.848], [9.227, 6.731, 13.16], [6.204, 6.401, 9.833], [5.508, 2.968, 6.215], [3.217, 6.021, 11.885], [10.183, 0.298, 5.748], [0.75, 9.684, 6.312], [4.953, 0.424, 5.68], [7.657, 7.202, 9.634], [9.308, 1.839, 7.696], [2.519, 4.749, 11.182], [9.804, 10.407, 10.0], [3.494, 3.477, 11.475], [0.666, 5.363, 5.239], [6.073, 1.426, 6.362], [3.725, 6.947, 6.545], [9.153, 5.271, 6.514], [5.13, 4.514, 8.353], [2.323, 4.846, 9.549], [10.235, 3.491, 11.448], [10.303, 4.247, 6.055], [4.221, 5.457, 6.088], [9.999, 3.337, 9.849], [0.792, 0.08, 9.333], [8.95, 9.287, 12.384], [6.281, 4.777, 9.437], [3.804, 10.355, 7.947], [10.234, 2.047, 12.156], [2.442, 7.147, 5.609], [4.506, 8.368, 6.308], [0.769, 9.697, 7.945], [0.193, 8.203, 5.846], [8.565, 9.885, 10.88], [7.745, 8.74, 10.046], [7.91, 7.113, 8.009], [4.909, 0.551, 8.897], [0.797, 8.242, 12.52], [7.689, 4.542, 8.579], [4.373, 1.942, 9.523], [3.37, 6.848, 8.141], [3.135, 8.99, 12.478], [2.934, 4.13, 16.26], [0.108, 1.494, 13.652], [0.953, 6.562, 23.322], [0.944, 2.56, 21.754], [0.952, 5.085, 21.938], [4.451, 1.308, 23.334], [9.582, 3.75, 20.048], [4.75, 7.677, 16.276], [2.702, 5.412, 23.754], [1.137, 2.333, 19.708], [4.912, 1.272, 17.548], [9.831, 8.627, 14.826], [6.2, 3.972, 22.228], [6.202, 0.16, 23.761], [0.949, 1.305, 23.334], [7.948, 10.339, 21.94], [2.752, 1.289, 19.432], [2.781, 3.751, 20.097], [0.523, 8.91, 17.807], [4.243, 6.374, 17.921], [6.244, 5.161, 18.263], [4.529, 2.239, 19.573], [7.951, 6.561, 23.325], [4.447, 7.809, 21.747], [0.951, 10.34, 21.933], [9.741, 4.946, 18.354], [2.699, 2.602, 23.708], [7.946, 2.562, 21.748], [9.674, 9.046, 20.081], [9.501, 10.084, 18.347], [6.203, 7.851, 23.702], [7.95, 1.31, 23.332], [4.452, 10.336, 21.945], [2.701, 3.97, 22.232], [8.075, 0.897, 17.429], [2.643, 8.891, 20.133], [6.3, 1.113, 19.635], [9.677, 4.202, 16.301], [6.2, 9.223, 22.23], [9.7, 9.226, 22.218], [6.11, 10.113, 18.045], [2.708, 4.942, 18.352], [1.086, 2.476, 14.447], [4.451, 6.556, 23.329], [2.694, 7.854, 23.699], [9.693, 2.606, 23.71], [7.946, 7.811, 21.739], [0.999, 7.684, 19.57], [2.581, 6.404, 19.775], [9.702, 5.416, 23.752], [4.45, 5.085, 21.939], [6.291, 3.682, 20.092], [9.701, 7.857, 23.689], [4.314, 7.713, 19.644], [4.447, 2.558, 21.749], [2.699, 9.222, 22.224], [2.881, 8.158, 15.64], [1.019, 3.667, 18.238], [8.079, 6.11, 18.201], [9.876, 1.256, 19.399], [7.928, 7.534, 19.668], [9.702, 0.162, 23.75], [6.201, 5.41, 23.753], [9.851, 6.502, 19.811], [4.505, 8.905, 18.048], [7.9, 2.384, 19.61], [2.696, 0.16, 23.753], [6.151, 8.968, 20.049], [7.95, 5.089, 21.937], [0.953, 7.811, 21.736], [6.198, 2.602, 23.703], [9.699, 3.974, 22.233], [7.787, 3.598, 18.0], [0.953, 6.203, 17.732], [7.553, 9.848, 14.469], [3.832, 7.936, 10.532], [7.498, 0.572, 11.095], [1.213, 6.203, 14.638], [6.902, 5.684, 12.689], [6.146, 5.248, 14.483], [6.192, 6.011, 16.413], [6.086, 9.229, 16.124], [8.327, 2.586, 16.062], [4.66, 6.67, 14.465], [6.075, 9.692, 12.836], [0.891, 7.724, 16.08], [6.113, 6.47, 19.755], [7.896, 8.92, 18.177], [6.32, 3.261, 15.302], [4.571, 3.806, 18.218], [1.04, 4.279, 15.328], [2.829, 7.158, 13.614], [4.525, 2.822, 16.285]]}, "structure_after_r2SCAN": {"cell_angstrom": [10.5, 10.5, 29.0], "elements": "O Si O O O Si Si Si Si O O Si O O Si O O Si O O O Si O O O O O Si Si Si O O O O O Si O Si O Si O O O Si Si O O O Si Si O O Si O Si O O O O O O Si O O Si O O O O O O Si Hf O O Hf O Hf O Hf O O Hf O Hf O O O O O Hf Hf Hf O O Hf O O O Hf O Hf O Hf O O O O Hf Hf Hf Hf O Hf O O O Hf O O O O O Hf O Hf O O O O Hf O O O O Hf O O O O O Hf O O Ca Ca O O O In O O In O O In O O O O In In In", "tags": "0001011010000111101011011110001101000101110000011001111010000110010101112222112111222211111122212211222211112211122221122121221111122111212222111111111111111111111", "positions_angstrom": [[9.705, 2.914, 5.321], [5.353, 4.503, 6.732], [2.316, 9.972, 5.846], [6.0, 3.755, 10.635], [0.91, 6.389, 7.662], [8.556, 5.808, 12.035], [6.03, 0.175, 11.594], [0.956, 6.766, 6.063], [9.993, 8.24, 13.12], [6.154, 0.969, 7.928], [7.594, 1.298, 5.759], [10.492, 2.656, 8.472], [0.578, 3.699, 7.376], [8.765, 6.375, 10.514], [4.769, 2.696, 10.881], [1.811, 7.355, 9.987], [1.82, 10.19, 10.51], [9.18, 1.547, 6.098], [5.262, 10.083, 10.176], [6.654, 5.392, 6.353], [1.133, 4.455, 11.759], [1.835, 9.651, 12.061], [1.204, 1.643, 8.85], [1.236, 0.212, 13.142], [9.448, 1.344, 14.395], [5.274, 1.583, 11.934], [9.11, 4.297, 12.127], [7.882, 5.614, 7.358], [3.874, 9.891, 6.383], [2.011, 6.292, 8.848], [9.382, 6.765, 13.029], [6.251, 6.399, 9.836], [5.508, 2.968, 6.215], [3.399, 5.999, 11.713], [10.183, 0.298, 5.748], [0.75, 9.684, 6.312], [4.953, 0.424, 5.68], [7.703, 7.199, 9.62], [9.308, 1.839, 7.696], [2.591, 4.752, 11.105], [9.828, 10.441, 9.953], [3.478, 3.43, 11.457], [0.666, 5.363, 5.239], [6.073, 1.426, 6.362], [3.725, 6.947, 6.545], [9.153, 5.271, 6.514], [5.13, 4.514, 8.353], [2.344, 4.824, 9.484], [10.335, 3.545, 11.399], [10.303, 4.247, 6.055], [4.221, 5.457, 6.088], [10.028, 3.403, 9.817], [0.813, 0.094, 9.302], [9.05, 9.322, 12.287], [6.287, 4.776, 9.436], [3.804, 10.355, 7.947], [10.451, 2.087, 12.047], [2.442, 7.147, 5.609], [4.506, 8.368, 6.308], [0.769, 9.697, 7.945], [0.193, 8.203, 5.846], [8.592, 9.906, 10.813], [7.76, 8.737, 10.035], [7.91, 7.113, 8.009], [4.909, 0.551, 8.897], [0.925, 8.312, 12.39], [7.689, 4.542, 8.579], [4.359, 1.934, 9.512], [3.37, 6.848, 8.141], [3.297, 9.023, 12.275], [3.175, 4.348, 15.885], [0.357, 1.546, 13.538], [1.181, 6.81, 22.932], [1.173, 2.808, 21.364], [1.181, 5.333, 21.549], [4.679, 1.556, 22.945], [9.823, 3.973, 19.66], [4.984, 7.861, 15.946], [2.93, 5.659, 23.365], [1.35, 2.554, 19.319], [5.113, 1.422, 17.226], [9.972, 8.708, 14.666], [6.428, 4.219, 21.838], [6.431, 0.407, 23.371], [1.177, 1.552, 22.944], [8.177, 10.586, 21.55], [2.966, 1.515, 19.071], [2.988, 3.982, 19.708], [0.771, 9.127, 17.459], [4.49, 6.542, 17.574], [6.451, 5.353, 17.932], [4.749, 2.44, 19.213], [8.179, 6.808, 22.935], [4.676, 8.056, 21.357], [1.179, 10.588, 21.543], [9.972, 5.161, 17.981], [2.928, 2.849, 23.319], [8.174, 2.809, 21.359], [9.9, 9.294, 19.7], [9.728, 10.283, 17.952], [6.431, 8.099, 23.312], [8.178, 1.557, 22.943], [4.68, 10.584, 21.556], [2.929, 4.217, 21.843], [8.231, 1.054, 17.073], [2.871, 9.12, 19.753], [6.524, 1.343, 19.298], [9.848, 4.383, 15.952], [6.429, 9.471, 21.84], [9.928, 9.473, 21.829], [6.333, 10.294, 17.724], [2.941, 5.141, 17.97], [1.344, 2.525, 14.325], [4.68, 6.804, 22.94], [2.923, 8.102, 23.31], [9.921, 2.853, 23.321], [8.175, 8.059, 21.35], [1.237, 7.919, 19.21], [2.801, 6.626, 19.387], [9.93, 5.664, 23.363], [4.678, 5.332, 21.55], [6.513, 3.919, 19.715], [9.929, 8.104, 23.3], [4.532, 7.908, 19.276], [4.676, 2.805, 21.36], [2.928, 9.47, 21.835], [3.096, 8.326, 15.338], [1.253, 3.847, 17.81], [8.294, 6.271, 17.876], [10.088, 1.486, 18.976], [8.168, 7.734, 19.293], [9.93, 0.409, 23.36], [6.429, 5.657, 23.363], [10.084, 6.736, 19.434], [4.711, 9.087, 17.693], [8.127, 2.582, 19.246], [2.924, 0.407, 23.364], [6.384, 9.207, 19.661], [8.178, 5.336, 21.547], [1.181, 8.058, 21.346], [6.426, 2.85, 23.314], [9.927, 4.221, 21.844], [7.978, 3.765, 17.634], [1.176, 6.389, 17.383], [7.822, 10.005, 14.319], [3.938, 7.91, 10.36], [7.532, 0.6, 11.032], [1.391, 6.322, 14.381], [7.029, 5.797, 12.45], [6.287, 5.345, 14.235], [6.454, 6.217, 16.088], [6.318, 9.39, 15.831], [8.493, 2.766, 15.756], [4.852, 6.788, 14.183], [6.203, 9.714, 12.807], [1.122, 7.882, 15.788], [6.337, 6.7, 19.395], [8.149, 9.09, 17.795], [6.497, 3.369, 14.98], [4.785, 3.974, 17.837], [1.237, 4.398, 15.05], [3.012, 7.207, 13.394], [4.669, 2.926, 15.937]]}, "run_times": ["melt and quench of 2 cells with the learned potential PET-MAD, 64 runs (163 atoms): 2,152 to 5,158 s each on 4 vCPUs (AMD EPYC, Intel Xeon).", "r²SCAN relaxation, 127 runs (163 atoms): 127 to 1,056 s each on 16 vCPUs (AMD EPYC, Intel Xeon).", "HSE06 single point, 4 runs (163 atoms): 449 to 488 s each on 16 vCPUs (AMD EPYC)."]}